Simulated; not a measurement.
{"formula": "Sr3AuAl3Ge2", "space_group": "P-62m", "property": "relaxed structure and formation energy", "method": {"name": "r²SCAN", "program": "dft", "known_error": "On alloys and other crystals with few anions or none in our tests, it missed measured formation enthalpies by 0.05 eV per atom and volumes by 1.5% on average. Its competing phases and elements may have used any of our builds. Put on one zero, their energies agreed within 0.13 meV per atom in nine of ten, but about one magnetic run in fifty ended in another state."}, "notes": ["A learned potential took the relaxation's first steps, and DFT finished it. No distortion of lower symmetry was looked for, except any that an order of spins or orbitals brings, so the crystal may be unstable against one.", "The values with spin–orbit coupling rest on a further run, with no atom moved. All the others leave it out.", "The hull is built from a list of measured and predicted phases of these elements, in the same method. Most of those were relaxed by a learned potential and then loosely by DFT, which in a few left the potential's cell as it was.", "In our tests the cohesive energies of 22 transition metals missed by 0.4 eV per atom on average, and a compound carries its elements' errors in proportion.", "The states at the Fermi level are averaged over about 0.1 eV.", "The formation energy is relative to fcc Sr (ferromagnetic in r²SCAN, unlike the real metal; the moments lower that metal by about 8 meV per Sr atom), fcc Au, fcc Al and diamond Ge.", "Our list of phases has no other structure of this formula, so none was compared."], "structure": {"cell": {"a": 7.295, "c": 4.565}, "sites": [["Sr", "3f", 0.4264, 0, 0], ["Au", "1a", 0, 0, 0], ["Al", "3g", 0.7698, 0, 0.5], ["Ge", "2d", "1/3", "2/3", 0.5]], "relaxed_in": "r²SCAN", "before_relaxation": {"source": "a calculated one from the Alexandria database", "space_group": "P-62m", "cell": {"a": 7.349, "c": 4.59}, "sites": [["Sr", "3f", 0.4265, 0, 0], ["Au", "1a", 0, 0, 0], ["Al", "3g", 0.7695, 0, 0.5], ["Ge", "2d", "1/3", "2/3", 0.5]]}}, "values": {"formation_energy_eV_per_atom": -0.561, "energy_above_hull_meV_per_atom": 62, "cohesive_energy_eV_per_atom": 3.6, "band_gap_eV": 0.0, "states_at_fermi_level_per_eV_per_atom": 0.17, "unenhanced_sommerfeld_coefficient_mJ_per_K2_per_mol_of_atoms": 0.41, "density_g_per_cm3": 5.41, "volume_Å3_per_atom": 23.38, "magnetic_order": "none", "formation_energy_with_spin_orbit_eV_per_atom": -0.57, "band_gap_with_spin_orbit_eV": 0.0, "states_at_fermi_level_with_spin_orbit_per_eV_per_atom": 0.17, "dimensions_of_bonding": 3, "is_polar": false, "nearest_neighbours_Å": {"Au–Al": 2.83, "Al–Ge": 2.88, "Sr–Au": 3.11}, "neighbours": {"Sr": "1 Au at 3.11 Å, 4 Ge at 3.15 Å, 6 Al (2 at 3.39 and 4 at 3.53 Å) and 4 Sr at 3.76 Å", "Au": "6 Al at 2.83 Å and 3 Sr at 3.11 Å", "Al": "2 Au at 2.83 Å, 2 Ge at 2.88 Å, 2 Al at 2.91 Å and 6 Sr (2 at 3.39 and 4 at 3.53 Å)", "Ge": "3 Al at 2.88 Å and 6 Sr at 3.15 Å"}, "lowest_mixture_of_other_formulas": [{"formula": "Sr3Al2Ge2", "space_group": "Immm", "share_of_atoms": 0.538, "formation_energy_eV_per_atom": -0.602, "structure_is_from": "the Materials Project"}, {"formula": "Sr4Au9Al13", "space_group": "P-6m2", "share_of_atoms": 0.222, "formation_energy_eV_per_atom": -0.638, "structure_is_by_analogy": true}, {"formula": "SrAuAl2Ge", "space_group": "I4mm", "share_of_atoms": 0.171, "formation_energy_eV_per_atom": -0.633, "structure_is_from": "our own calculations"}, {"formula": "SrGe", "space_group": "Cmcm", "share_of_atoms": 0.068, "formation_energy_eV_per_atom": -0.721, "structure_is_from": "the Materials Project"}], "energy_above_that_mixture_meV_per_atom": 62}, "notes_on_the_results": {"notes": ["No moments survive from a start with parallel spins.", "Its electrons could fill whole bands, but these overlap the next by at least 0.76 eV."]}, "run_times": {"relaxation_and_ground_state": ["The learned potential PET-MAD, first guess at the structure, which DFT may not use (9 atoms): 18 s on 4 vCPUs (AMD EPYC).", "r²SCAN single point, 4 runs (9 atoms): from 9 s (200 k-points, light settings) to 19 s (539 k-points) on 4 vCPUs (AMD EPYC), summing to 56 s.", "r²SCAN relaxation (9 atoms, 200 k-points, 4 steps): 19 s on 4 vCPUs (AMD EPYC).", "r²SCAN single point with band energies, 2 runs (9 atoms, 324 k-points): 11 s (bands at 116 k-points) and 13 s (bands at 298 k-points) on 16 vCPUs (AMD EPYC).", "r²SCAN single point with band energies (9 atoms, 324 k-points, bands at 21 k-points): 19 s on 4 vCPUs (AMD EPYC).", "r²SCAN single point with density of states (9 atoms, 112 k-points, 896-point k-mesh for the density of states): 25 s on 4 vCPUs (AMD EPYC).", "r²SCAN+SOC single point with density of states (9 atoms, 112 k-points, 896-point k-mesh for the density of states): 18 s on 16 vCPUs (AMD EPYC).", "Together these used 20 vCPU-minutes."]}}